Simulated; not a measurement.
{"formula": "Y2Zr8O19", "space_group": "P-4m2", "property": "orbital make-up of the electronic states", "method": {"name": "r²SCAN, with Löwdin's projections of the states", "program": "our DFT code", "known_error": "In our tests on 61 crystals, our DFT code and VASP agreed within 0.05 eV on a centre and 1 point on a share nine times in ten, but another choice of orbitals often changes a share by 10 to 60% of itself, and typically moves a centre by 0.1 eV, or by 0.3 for an early metal's d and 0.7 for a metal's p."}, "notes": ["Our DFT code projects the states on free atoms' orbitals, made orthogonal by Löwdin's method, and our own script averages over energy, so counts and shares are approximate.", "A shell's centre is the mean energy of the middle 80% of its filled states, over all its element's atoms, and its marks are the means around their 10% and 90% points. Its count includes its share of the bonds, so a formally empty shell has one too.", "What a shell has below the lowest energy that is counted, as in the 2s bands of N, O and F, is left out, so its count can be short.", "Energies are from the valence-band top, and states are counted down to −12 eV. A shell may have gaps between its marks, so its centre is a mean and needn't be a level. Weight in a distant band can pull a mark far out, and the centre too.", "The shares of the highest filled and the lowest empty state are means over any states that are degenerate with them. Those within 0.3 eV can differ, since a flatter band nearby can outweigh that state.", "The rest of the states lies in shells that aren't named, such as most elements' outer s, or in no orbital, as between the atoms. Most metals' empty p shells aren't projected on, so their neighbours' counts and shares take in part of that weight.", "The d shell of Y is wide enough to take in part of the neighbours' states, so its weight in the filled states can be too high.", "The remaining notes are on the crystal's structure and ground state.", "The gap in r²SCAN is typically 20 to 30% too narrow, by our tests."], "structure": {"cell": {"a": 3.623, "c": 26.03}, "sites": [["Y", "2g", 0, 0.5, 0.4415], ["Zr", "2g", 0, 0.5, 0.0488], ["Zr", "2g", 0, 0.5, 0.2454], ["Zr", "2g", 0, 0.5, 0.6555], ["Zr", "2g", 0, 0.5, 0.8532], ["O", "1a", 0, 0, 0], ["O", "1b", 0.5, 0.5, 0], ["O", "1c", 0.5, 0.5, 0.5], ["O", "2e", 0, 0, 0.1017], ["O", "2e", 0, 0, 0.2028], ["O", "2e", 0, 0, 0.3031], ["O", "2e", 0, 0, 0.4022], ["O", "2f", 0.5, 0.5, 0.0942], ["O", "2f", 0.5, 0.5, 0.1898], ["O", "2f", 0.5, 0.5, 0.287], ["O", "2f", 0.5, 0.5, 0.3855]], "relaxed_in": "r²SCAN", "starting_structure": "a calculated one from the Alexandria database"}, "values": {"filled_shells": {"Y 4d": {"electrons_per_atom": 1.2, "centre_eV": -3.11, "lower_mark_eV": -4.4, "upper_mark_eV": -1.5}, "Zr 4d": {"electrons_per_atom": 1.7, "centre_eV": -3.69, "lower_mark_eV": -4.9, "upper_mark_eV": -1.4}, "O 2p": {"electrons_per_atom": 4.9, "centre_eV": -2.62, "lower_mark_eV": -4.6, "upper_mark_eV": -0.9}}, "shares_within_0.3_eV_of_the_valence_band_top_percent": {"O 2p": 96, "Zr 4d": 2, "the rest": 2}, "shares_within_0.3_eV_of_the_conduction_band_bottom_percent": {"Y 4d": 75, "O 2p": 3, "Zr 4d": 2, "the rest": 20}, "shares_of_the_highest_filled_state_percent": {"O 2p": 97, "Zr 4d": 1, "the rest": 2}, "shares_of_the_lowest_empty_state_percent": {"Y 4d": 82, "Zr 4d": 2, "the rest": 16}}, "ground_state": {"method": "r²SCAN", "program": "our DFT code", "energy_above_hull_meV_per_atom": 103, "magnetic_order": "none"}, "run_times": {"this_property": ["Our DFT code, r²SCAN single point with density of states (29 atoms, 147 k-points, 675-point k-mesh for the density of states): 64 s on 16 vCPUs (AMD EPYC)."]}}